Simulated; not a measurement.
{"formula": "Ba2Pd5Sb4", "space_group": "Fmmm", "property": "orbital make-up of the electronic states", "method": {"name": "r²SCAN+rVV10, with Löwdin's projections of the states", "program": "our DFT code", "known_error": "In our tests on 61 crystals, our DFT code and VASP agreed within 0.05 eV on a centre and 1 point on a share nine times in ten, but another choice of orbitals often changes a share by 10 to 60% of itself, and typically moves a centre by 0.1 eV, or by 0.3 for an early metal's d and 0.7 for a metal's p."}, "notes": ["Our DFT code projects the states on free atoms' orbitals, made orthogonal by Löwdin's method, and our own script averages over energy, so counts and shares are approximate.", "A shell's centre is the mean energy of the middle 80% of its filled states, over all its element's atoms, and its marks are the means around their 10% and 90% points. Its count includes its share of the bonds, so a formally empty shell has one too.", "Energies are from the Fermi level, and states are counted down to −12 eV, or −17 for Ba 5p, Sb 5s and Sb 5p. A shell may have gaps between its marks, so its centre is a mean and needn't be a level. Weight in a distant band can pull a mark far out, and the centre too.", "Densities of states are of both spins, and are converged to about 5%, except beside narrow peaks and in dips. Those at the Fermi level are averaged over about 0.1 eV, so beside a steep edge they take in its tail.", "The rest of the states lies in shells that aren't named, such as most elements' outer s, or in no orbital, as between the atoms. Most metals' empty p shells aren't projected on, so their neighbours' counts and shares take in part of that weight.", "The empty d shell of Ba is projected on for the shares, and not for the counts.", "The d shell of Ba is wide enough to take in part of the neighbours' states, so its weight at the Fermi level can be too high.", "These states are calculated without spin–orbit coupling, which would split Ba 5p and Sb 5p."], "structure": {"cell": {"a": 6.226, "b": 11.186, "c": 15.428}, "sites": [["Ba", "8i", 0, 0, 0.3581], ["Pd", "4a", 0, 0, 0], ["Pd", "8e", 0.25, 0.25, 0], ["Pd", "8f", 0.25, 0.25, 0.25], ["Sb", "16m", 0, 0.1597, 0.1254]], "relaxed_in": "r²SCAN+rVV10", "starting_structure": "a calculated one from the Alexandria database"}, "values": {"filled_shells": {"Ba 5p": {"electrons_per_atom": 6.0, "centre_eV": -13.93, "lower_mark_eV": -14.1, "upper_mark_eV": -13.5}, "Pd 4d": {"electrons_per_atom": 9.4, "centre_eV": -3.22, "lower_mark_eV": -4.8, "upper_mark_eV": -1.8}, "Sb 5s": {"electrons_per_atom": 1.6, "centre_eV": -9.87, "lower_mark_eV": -11.0, "upper_mark_eV": -4.3}, "Sb 5p": {"electrons_per_atom": 3.7, "centre_eV": -3.37, "lower_mark_eV": -5.6, "upper_mark_eV": -0.5}}, "states_at_the_fermi_level_per_eV_per_atom": 0.35, "mean_states_per_eV_per_atom_in_ranges_from_the_fermi_level": {"−1.5 to 0 eV": 0.57, "−0.3 to 0 eV": 0.35, "0 to 0.3 eV": 0.28, "0 to 1.5 eV": 0.44}, "shares_at_the_fermi_level_percent": {"Sb 5p": 46, "Pd 4d": 24, "Ba 5d": 17, "Sb 5s": 4, "the rest": 9}, "states_at_the_fermi_level_per_eV_per_atom_of_its_element": {"Ba 5d": 0.33, "Pd 4d": 0.19, "Sb 5s": 0.036, "Sb 5p": 0.44}}, "ground_state": {"method": "r²SCAN+rVV10", "program": "our DFT code", "energy_above_hull_meV_per_atom": 96, "magnetic_order": "none"}, "notes_on_the_results": {"notes": ["Within 1.5 eV of the Fermi level the density of states, per eV and atom and averaged over about 0.1 eV, is highest (0.74) at −0.60 eV. It stays above half of that from −1.58 to −0.23 eV, which reaches beyond those 1.5 eV. Within 1.5 eV of the Fermi level it is lowest (0.25) at +0.25 eV."]}, "run_times": {"this_property": ["Our DFT code, r²SCAN+rVV10 single point with density of states, 2 runs (11 atoms, 7×7×7 k-mesh, 13×13×13 k-mesh for the density of states): 46 to 48 s each on 16 vCPUs (AMD EPYC).", "Of these, the runs added for the analysis of the shells (methods run: r²SCAN+rVV10) used 13 vCPU-minutes.", "Of these, the runs added for the analysis of the Fermi level (methods run: r²SCAN+rVV10) used 12 vCPU-minutes.", "A calculation may also rest on runs that weren't added for it."]}}